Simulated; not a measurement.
{"formula": "CaNb2O6", "space_group": "Pbcn", "property": "relaxed structure and ground state", "method": {"name": "revPBE+D3", "program": "dft", "in_general": "The crystal is relaxed with density functional theory in a plane-wave PAW code, using revPBE+D3, with spin. That is revPBE, a GGA functional, with the D3(BJ) correction for dispersion forces. DFT starts from a learned potential's guess (PET-MAD or PET-OMat) where that lies near the starting structure, and from the starting structure too where the guess goes far. A few collinear magnetic orders are tried wherever a moment survives, and the relaxation keeps the starting symmetry unless such an order lowers it. All this is at 0 K, for perfectly ordered crystals, without zero-point energy, spin–orbit coupling or a Hubbard U."}, "structure": {"cell": {"a": 14.997, "b": 5.793, "c": 5.223}, "sites": [["Ca", "4c", 0, 0.2239, 0.25], ["Nb", "8d", 0.165, 0.3128, 0.7003], ["O", "8d", 0.0885, 0.0962, 0.594], ["O", "8d", 0.0988, 0.4306, 0.9899], ["O", "8d", 0.2432, 0.3603, 0.3769]], "relaxed_in": "revPBE+D3", "starting_structure": "a measured one from the Crystallography Open Database", "before_relaxation": {"space_group": "Pbcn", "cell": {"a": 14.926, "b": 5.752, "c": 5.204}, "sites": [["Ca", "4c", 0, 0.2244, 0.25], ["Nb", "8d", 0.1653, 0.3166, 0.7013], ["O", "8d", 0.0893, 0.0997, 0.596], ["O", "8d", 0.1003, 0.428, 0.9944], ["O", "8d", 0.2424, 0.3649, 0.3734]]}}, "values": {"volume_Å3_per_atom": 12.6, "density_g_per_cm3": 4.71, "formation_energy_eV_per_atom": -2.782, "band_gap_eV": 3.81, "least_direct_gap_eV": 3.9, "magnetic_order": "none"}, "measured": ["Measured at an unlisted temperature: a = 14.926 Å, b = 5.752 Å and c = 5.204 Å (Cummings and Simonsen, American Mineralogist 55, 90, 1970; COD 9000191). The relaxed volume is 1.6% larger. In the measured cell, the relaxed fractional coordinates put every atom within 0.04 Å of its measured place."], "notes_on_the_results": {"notes": ["Relaxed CaNb₂O₆: space group Pbcn, 36 atoms in the primitive cell, 12.60 Å³ per atom, 4.71 g/cm³", "Neighbours: Ca has 8 O (6 at 2.34 to 2.42 and 2 at 2.79 Å). Nb has 6 O (5 at 1.79 to 2.10 and 1 at 2.41 Å) [NbO₆ octahedron, uneven bonds, angles 71 to 104°]. O1 has 1 Nb at 1.79 Å and 2 Ca at 2.35 and 2.42 Å. O2 has 2 Nb at 1.93 and 2.10 Å (115° apart) and 2 Ca at 2.34 and 2.79 Å. O3 has 3 Nb (1 at 1.94, 1 at 2.08 and 1 at 2.41 Å, the nearest two 136° apart). The shortest Nb–Nb distance is 3.39 Å, Ca–Nb 3.45 Å and Ca–Ca 3.68 Å.", "Formation energy: −2.782 eV per atom, from fcc Ca (space group Fm-3m), bcc Nb (space group Im-3m) and O₂ molecules.", "Magnetism: no moments survive from a start with parallel spins.", "Band gap (revPBE+D3): 3.81 eV, indirect, from a point near k = (0, 0, 0.31) to Γ. The least direct gap is 3.90 eV, at Γ. Here k is in the reciprocal axes of the conventional cell."]}, "run_times": {"this_calculation": ["revPBE+D3 single point (36 atoms, 24 k-points, spin-polarised): 94 s on 4 vCPUs (AMD EPYC).", "revPBE+D3 single point (36 atoms, 100 k-points): 5 s on 16 vCPUs (AMD EPYC).", "revPBE+D3 relaxation (36 atoms, 24 k-points, 7 steps): 48 s on 16 vCPUs (AMD EPYC).", "revPBE+D3 single point with band energies (36 atoms, 24 k-points, bands at 48 k-points): 24 s on 16 vCPUs (AMD EPYC).", "revPBE+D3 single point with band energies (36 atoms, 24 k-points, bands at 11 k-points): 25 s on 4 vCPUs (AMD EPYC).", "s-dftd3, D3 dispersion energies at several volumes (36 atoms): 1 s on 4 vCPUs (AMD EPYC).", "Together these used 29 vCPU-minutes."]}}